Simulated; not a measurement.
{"formula": "La3CoSiS7", "space_group": "P6_3", "property": "magnetic ordering temperature, exchange couplings and magnons", "method": {"name": "r²SCAN linear response, with a classical Monte Carlo", "program": "The DFT code and UppASD 6.0.2"}, "notes": ["These values belong to the calculated collinear order, which may well not be the real one, and another order would have others.", "The spins are turned slightly, with all the electrons free to relax, and the energy is mapped on E = −Σ J e·e over pairs of unit vectors, so a positive J favours parallel spins.", "The model leaves out anisotropy, which can hold a collinear order against a small gain.", "The Curie–Weiss temperature is much rougher than an ordering temperature, and can have the wrong sign where couplings compete.", "A coupling's neighbours are the number of such pairs that an atom of its first site has, on average.", "With the same couplings, quantum spins S would have mean-field and Curie–Weiss temperatures (S + 1)/S times as large as these classical ones.", "The remaining notes are on the crystal's structure and ground state.", "r²SCAN can choose the wrong magnetic order, or give one to a crystal that really has none."], "caution": "Some of these results are doubtful; see the notes after them.", "structure": {"cell": {"a": 10.337, "c": 5.759}, "sites": [["La", "6c", 0.1236, 0.3555, 0], ["Co", "2a", 0, 0, 0.2572], ["Si", "2b", "1/3", "2/3", 0.584], ["S", "2b", "1/3", "2/3", 0.2205], ["S", "6c", 0.0816, 0.2361, 0.4836], ["S", "6c", 0.1152, 0.5898, 0.7216]], "relaxed_in": "r²SCAN", "starting_structure": "a calculated one from the Materials Project"}, "values": {"neel_temperature_K": null, "mean_field_temperature_K": 108, "curie_weiss_temperature_K": -116, "model_keeps_the_order": false, "magnon_bandwidth_meV": null, "mean_spins_with_what_they_induce_μB": {"Co": 1.98}, "chief_couplings": [{"pair": "Co–Co", "distance_Å": 2.88, "neighbours": 2, "spins": "opposed", "J_meV": -14.1}, {"pair": "Co–Co", "distance_Å": 5.76, "neighbours": 2, "spins": "parallel", "J_meV": -0.5}, {"pair": "Co–Co", "distance_Å": 8.64, "neighbours": 2, "spins": "opposed", "J_meV": -0.4}]}, "ground_state": {"method": "r²SCAN", "program": "dft", "energy_above_hull_meV_per_atom": 9, "magnetic_order": "antiferromagnetic"}, "notes_on_the_results": {"notes": ["In this calculation it is an insulator.", "All of one atom's couplings add up to: Co +27.8 meV. In such a sum each counts as positive where it favours this order. The model fades them out between 7 and 14 Å, and each sum is of the faded ones, though the chief couplings are given whole. In the model, parallel spins lie 29 meV per spin above this order, with the structure held.", "Cooled in UppASD, the model ends in a spiral or canted state, 0.02 meV per spin below this order. That gain is 0.1% of the cooled state's energy. In that state the Co–Co pairs at 10.34 Å that are parallel in this order have a mean cosine of −0.46, and the Co–Co pairs at 11.83 Å that are parallel in this order have a mean cosine of −0.46.", "In a classical Monte Carlo (UppASD) the cooled state orders at 3.8 K, against 108 K in mean field. Since that state isn't the collinear order that was calculated, only the mean-field figure, which is nearly the same for both, is given as a value. Its couplings of over a twentieth of the strongest join the spins only into chains. The Monte Carlo's figure then rests on what little holds the order together, and on the shape of the sample that was simulated, so it isn't given as a value. Whether and where the real crystal orders would also depend on quantum fluctuations and on the anisotropy, which is left out.", "The response is on a k-mesh of 96 points, with a smearing of 0.05 eV.", "The remaining notes are on the crystal's structure and ground state.", "Without a U, the gap in r²SCAN of a compound with moments on an open d shell can be several times too narrow."]}, "run_times": {"this_property": ["r²SCAN single point (24 atoms, 45 k-points, spin-polarised, light settings): 18 s on 16 vCPUs (AMD EPYC).", "r²SCAN single point with exchange couplings (24 atoms, 96 k-points, spin-polarised): 4.2 min on 16 vCPUs (Intel Xeon).", "UppASD, classical Heisenberg Monte Carlo temperature scan with the model's ground state and spin waves (2 spins and 50 couplings per cell, supercells of some thousands of spins): 1.7 min on 2 vCPUs (AMD EPYC).", "Together these used 76 vCPU-minutes."]}}